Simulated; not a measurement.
{"formula": "VSb2O5", "space_group": "C2/c", "property": "phonon spectrum", "method": {"name": "harmonic phonons by finite displacements in r²SCAN+U", "program": "The DFT code for the forces and phonopy 4.13 for the interpolation, with our own scripts for the force constants and sums", "known_error": "In our tests of r²SCAN on magnetic insulators, mostly with a U, the highest optical frequency at Γ, without any longitudinal shift, was typically 1% from the measured one and at worst 35% (17 crystals), and the entropy, which lacks the spins' part, up to 22% too low (4)."}, "notes": ["The force constants are from frozen waves at 8 distinct wavevectors, on a superlattice that is at least 9 Å across.", "Its magnetic state has less symmetry than its space group, as has any distortion that comes with it, which can split modes, and where it makes two kinds of one named point, the softer is listed.", "The LO–TO splitting is from Born charges and ε∞ found by perturbation theory with PBEsol+U, on the crystal as relaxed in PBEsol+U, with a U of 2.4 eV on V, so the longitudinal modes and the highest frequency are less sure than the rest.", "The optical frequencies at Γ are without the shift of the longitudinal modes.", "The sums over the modes are given whether or not the crystal survives to each temperature, and leave out anharmonicity, thermal expansion and the spins' part.", "An instability between the calculated wavevectors could be missed, as could a weak one to a uniform strain.", "The Debye temperature is that of a Debye spectrum with the same mean frequency, and can lie far from the usual one, which rests on the sound waves.", "Wavevectors q are in the reciprocal axes of the conventional cell.", "The values leave out spin–orbit coupling.", "The remaining notes are on the crystal's structure and ground state.", "r²SCAN+U can choose the wrong magnetic order, or give one to a crystal that really has none.", "A U can give moments to a compound with one d electron that really has none, as it does the metal SrVO₃, and VO₂, whose ions really pair."], "caution": "Some of these results are doubtful; see the notes after them.", "values": {"has_imaginary_modes": false, "highest_frequency_cm-1": 1034, "optical_frequencies_at_gamma_cm-1": [51, 58, 83, 83, 104, 124, 129, 131, 146, 149, 159, 179, 182, 190, 190, 220, 229, 260, 263, 276, 281, 303, 316, 334, 360, 412, 425, 428, 430, 454, 460, 481, 518, 543, 549, 551, 593, 605, 610, 658, 665, 690, 712, 986, 1015], "highest_longitudinal_frequency_at_gamma_cm-1": 1020, "frequencies_at_zone_boundary_cm-1": {"q = (1, 0, 0)": [27, 30, 45, 50, 63, 63, 96, 105, 109, 121, 131, 158, 158, 160, 172, 177, 192, 203, 218, 229, 241, 276, 278, 285, 321, 323, 339, 352, 404, 424, 433, 459, 468, 472, 523, 536, 538, 551, 553, 593, 593, 610, 674, 687, 712, 729, 986, 1015], "q = (1/2, 1/2, 0)": [32, 50, 56, 58, 69, 95, 96, 109, 117, 136, 143, 152, 154, 169, 174, 177, 179, 181, 184, 209, 244, 259, 277, 302, 319, 326, 341, 346, 413, 425, 425, 437, 461, 479, 479, 520, 540, 546, 568, 575, 604, 620, 638, 676, 706, 711, 1030, 1034], "q = (1/2, 1/2, 1/2)": [45, 48, 60, 72, 73, 92, 101, 106, 115, 127, 141, 148, 166, 168, 171, 174, 220, 228, 230, 233, 241, 242, 259, 262, 314, 316, 353, 367, 401, 406, 425, 428, 463, 472, 498, 506, 561, 571, 573, 582, 618, 635, 652, 674, 679, 689, 1023, 1024], "q = (0, 0, 1/2)": [55, 55, 65, 65, 93, 93, 109, 109, 129, 129, 148, 148, 164, 164, 169, 169, 222, 222, 233, 233, 240, 240, 268, 268, 312, 312, 357, 357, 410, 410, 416, 416, 461, 461, 507, 507, 564, 564, 585, 585, 656, 656, 674, 674, 692, 692, 1000, 1000], "q = (1, 0, 1/2)": [59, 59, 73, 73, 88, 88, 107, 107, 121, 121, 152, 152, 165, 165, 170, 170, 217, 217, 234, 234, 242, 242, 268, 268, 320, 320, 363, 363, 402, 402, 420, 420, 470, 470, 499, 499, 564, 564, 583, 583, 653, 653, 681, 681, 687, 687, 1000, 1000]}, "dispersion_cm-1": {"(ζ, 0, 0)": {"ζ = 0": [0, 0, 0, 51, 58, 83, 86, 104, 129, 131, 143, 146, 149, 160, 179, 182, 190, 191, 220, 239, 260, 263, 276, 283, 303, 316, 334, 360, 415, 428, 430, 454, 460, 481, 514, 538, 543, 549, 552, 593, 605, 610, 665, 690, 712, 717, 986, 1015], "ζ = 1/2*": [14, 24, 39, 43, 62, 69, 92, 106, 122, 126, 133, 151, 153, 163, 174, 180, 191, 198, 219, 234, 248, 272, 277, 284, 313, 318, 335, 357, 410, 425, 431, 456, 464, 477, 519, 537, 540, 551, 552, 593, 599, 610, 669, 689, 711, 724, 986, 1016], "ζ = 1": [27, 30, 45, 50, 63, 63, 96, 105, 109, 121, 131, 158, 158, 160, 172, 177, 192, 203, 218, 229, 241, 276, 278, 285, 321, 323, 339, 352, 404, 424, 433, 459, 468, 472, 523, 536, 538, 551, 553, 593, 593, 610, 674, 687, 712, 729, 986, 1015]}, "(0, ζ, 0)": {"ζ = 0": [0, 0, 0, 51, 58, 83, 83, 104, 124, 129, 131, 149, 150, 159, 179, 182, 190, 192, 220, 229, 263, 263, 276, 281, 303, 316, 334, 361, 412, 425, 430, 454, 460, 470, 481, 518, 543, 550, 551, 593, 605, 614, 658, 690, 697, 712, 1015, 1020], "ζ = 1/2*": [42, 43, 53, 62, 67, 94, 96, 110, 118, 135, 143, 151, 155, 168, 175, 175, 180, 181, 184, 209, 243, 260, 275, 306, 315, 327, 340, 349, 410, 423, 429, 437, 463, 474, 482, 520, 540, 546, 568, 575, 604, 620, 638, 676, 707, 711, 1030, 1034], "ζ = 1": [27, 30, 45, 50, 63, 63, 96, 105, 109, 121, 131, 158, 158, 160, 172, 177, 192, 203, 218, 229, 241, 276, 278, 285, 321, 323, 339, 352, 404, 424, 433, 459, 468, 472, 523, 536, 538, 551, 553, 593, 593, 610, 674, 687, 712, 729, 986, 1015]}, "(0, 0, ζ)": {"ζ = 0": [0, 0, 0, 51, 58, 83, 94, 104, 125, 129, 131, 146, 149, 160, 179, 182, 190, 192, 220, 230, 260, 263, 276, 282, 303, 316, 334, 360, 415, 425, 428, 430, 454, 460, 481, 537, 543, 549, 593, 605, 610, 653, 665, 676, 690, 712, 986, 1015], "ζ = 1/4*": [33, 34, 54, 69, 70, 85, 108, 117, 123, 127, 145, 146, 147, 155, 179, 185, 195, 198, 216, 244, 248, 261, 264, 295, 301, 320, 323, 374, 414, 415, 420, 423, 458, 461, 486, 531, 552, 555, 591, 595, 629, 658, 672, 674, 691, 702, 990, 1011], "ζ = 1/2": [55, 55, 65, 65, 93, 93, 109, 109, 129, 129, 148, 148, 164, 164, 169, 169, 222, 222, 233, 233, 240, 240, 268, 268, 312, 312, 357, 357, 410, 410, 416, 416, 461, 461, 507, 507, 564, 564, 585, 585, 656, 656, 674, 674, 692, 692, 1000, 1000]}}, "density_of_states": {"bin_width_cm-1": 100, "percent_of_modes": [13, 23, 14, 9, 14, 11, 11, 2, 0, 0, 4]}, "mean_frequency_cm-1": 353, "mean_frequency_by_element_cm-1": {"V": 356, "Sb": 159, "O": 429}, "debye_temperature_of_the_mean_frequency_K": 676, "widest_gap_cm-1": 257, "branch_groups": [{"branches": 28, "range_cm-1": [0, 379], "kinetic_energy_percent": {"O": 47, "Sb": 39, "V": 14}}, {"branches": 18, "range_cm-1": [400, 729], "kinetic_energy_percent": {"O": 85}}, {"branches": 2, "range_cm-1": [986, 1034], "kinetic_energy_percent": {"O": 75, "V": 25}}], "zero_point_energy_meV_per_atom": 65.6, "vibrational_free_energy_meV_per_atom": {"50 K": 65, "100 K": 63, "200 K": 51, "298 K": 31, "600 K": -65, "1000 K": -247}, "vibrational_entropy_J_per_K_mol_atoms": {"50 K": 2.6, "100 K": 7.1, "200 K": 15.6, "298 K": 22.5, "600 K": 37.4, "1000 K": 49.5}, "isochoric_heat_capacity_J_per_K_mol_atoms": {"50 K": 4.3, "100 K": 9.1, "200 K": 15.5, "298 K": 19.1, "600 K": 23.0, "1000 K": 24.2}, "isochoric_specific_heat_at_298_K_J_per_g_K": 0.408, "mean_on_site_force_constant_N_per_m": {"V": 572, "Sb": 297, "O": 225}, "rms_displacement_along_one_axis_at_298_K_Å": null, "rms_displacement_along_one_axis_at_0_K_Å": null, "rms_displacement_by_axis_at_298_K_Å": null}, "structure": {"cell": {"a": 18.068, "b": 4.887, "c": 5.511, "beta": 95.34}, "sites": [["V", "4e", 0, 0.1297, 0.25], ["Sb", "8f", 0.161, 0.2182, 0.6516], ["O", "4e", 0, 0.4563, 0.25], ["O", "8f", 0.0708, 0.0006, 0.0239], ["O", "8f", 0.2055, 0.09, 0.3528]], "relaxed_in": "r²SCAN+U (U = 1 eV on V)", "starting_structure": "a measured one from the Crystallography Open Database"}, "ground_state": {"method": "r²SCAN+U", "program": "dft", "energy_above_hull_meV_per_atom": 15, "magnetic_order": "antiferromagnetic"}, "notes_on_the_results": {"notes": ["No mode is imaginary at the wavevectors that were calculated. Between them the interpolation dips to 7i cm⁻¹ in a few modes, which is probably its own error.", "The zone's boundary is listed only where a wave doubles the cell. The softest mode there has 75% of its kinetic energy on Sb and 24% on O, and moves the atoms mostly along b. O moves furthest.", "The displacements are unsettled and may be far off, and the sums at 50 to 200 K are less sure than the rest, since they rest on the longest waves, which the interpolation makes too soft.", "The forces are those of its calculated antiferromagnetic order at 0 K.", "The dispersion's lines are in the reciprocal axes of the conventional cell, and run from Γ up to the wave that doubles the primitive cell. A point with * is interpolated, which is least sure for the lowest branches, and can make a real mode imaginary. At ζ = 0 the longitudinal modes have their shift for that direction. On a superlattice under 10 Å across, a low mode with * can be off by half or more, as one was in our test of HfVGe. The moments make some equivalent directions unlike. Each line is only one of those, and its indices don't say which. Here the interpolation may well make the lowest modes too soft."]}, "run_times": {"this_property": ["r²SCAN+U single point, 217 runs (spin-polarised): from 34 s (32 atoms, 64 k-points) to 3.2 min (64 atoms, 32 k-points) on 16 vCPUs (AMD EPYC), summing to 5.7 h.", "PBEsol+U single point, 3 runs (32 atoms, spin-polarised): from 12 s (20 k-points) to 34 s (84 k-points) on 16 vCPUs (AMD EPYC), summing to 58 s.", "PBEsol+U search for the lowest filling of the orbitals (32 atoms, 6 k-points, spin-polarised, light settings): 16 s on 4 vCPUs (AMD EPYC).", "PBEsol+U relaxation (32 atoms, 20 k-points, spin-polarised, 10 steps): 39 s on 16 vCPUs (AMD EPYC).", "PBEsol+U single point with band energies, 3 runs (32 atoms, 84 k-points, spin-polarised): from 36 s (bands at 30 k-points) to 60 s (bands at 46 k-points) on 16 vCPUs (AMD EPYC), summing to 2.4 min.", "PBEsol+U DFPT permittivity and Born charges with their ground state (32 atoms, 36 k-points, 192-point k-mesh for the field's response in a reduced basis, spin-polarised): 15 min on 32 vCPUs (Intel Xeon).", "phonopy, phonon spectrum and thermal properties from given force constants (16 atoms): 8 s on 4 vCPUs (AMD EPYC).", "phonopy, phonon density of states from given force constants (16 atoms): 4 s on 4 vCPUs (AMD EPYC).", "phonopy, phonon dispersion from given force constants (16 atoms): 2 s on 4 vCPUs (AMD EPYC).", "Together these used 101 vCPU-hours."]}}